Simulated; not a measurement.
{"formula": "NaHSO4", "space_group": "P2_1/c", "property": "quasiparticle band gap", "method": {"name": "G₀W₀ from r²SCAN, without phonons or spin–orbit coupling", "program": "dft", "known_error": "In our tests on 11 crystals to which it gave over 7 eV, G₀W₀ from r²SCAN missed the measured band gap by 0.45 eV on average and by up to 0.9, and was too wide in all five oxides and too narrow in three of four fluorides."}, "notes": ["Excitons absorb light below this gap: by some tens of meV in a covalent semiconductor, by up to several tenths of an eV in an oxide, and by 1 to 4 eV where molecular ions or separate groups, such as NO₂⁻ or VO₄³⁻, hold them.", "The DFT code gives the quasiparticle levels, and our own scripts extrapolate them in plane waves and k-points and interpolate them onto a denser mesh of k-points.", "Coordinates of k are in the reciprocal axes of the conventional cell."], "caution": "Some of these results are doubtful; see the notes after them.", "values": {"band_gap_eV": 9.81, "gap_type": "indirect, but nearly direct", "valence_top_at": "zone-boundary point k = (0.5, 0, 0)", "conduction_bottom_at": "Γ", "least_direct_gap_eV": 9.82, "least_direct_gap_at": "Γ", "numerical_error_eV": 0.1, "quasiparticle_weight_at_valence_top": 0.82, "quasiparticle_weight_at_conduction_bottom": 0.88, "gap_between_the_same_states_in_r²SCAN_eV": 6.46, "gap_between_the_same_states_with_bare_exchange_eV": 16.3}, "structure": {"cell": {"a": 5.128, "b": 7.522, "c": 9.292, "beta": 113.06}, "sites": [["Na", "4e", 0.0132, 0.0059, 0.2968], ["H", "4e", 0.3885, 0.542, 0.6256], ["S", "4e", 0.4038, 0.2244, 0.0628], ["O", "4e", 0.2291, 0.1237, 0.5607], ["O", "4e", 0.2831, 0.067, 0.1323], ["O", "4e", 0.2983, 0.7447, 0.3349], ["O", "4e", 0.3641, 0.1698, 0.9038]], "relaxed_in": "r²SCAN", "starting_structure": "a calculated one from the Materials Project"}, "ground_state": {"method": "r²SCAN", "program": "dft", "energy_above_hull_meV_per_atom": 0, "band_gap_eV": 6.46, "magnetic_order": "none"}, "notes_on_the_results": {"notes": ["Other k-points, in another valley or along a flat band, lie so near an edge in energy that whether the gap is direct is too close to tell. Taken at face value, the valence band is 0.01 eV lower at the zone-boundary point k = (0, 0.5, 0) than at the zone-boundary point k = (0.5, 0, 0).", "In r²SCAN the valence-band top is at Γ, where G₀W₀'s band is too near its own top to tell which is higher.", "On 24 k-points, with the screening and the empty bands cut off at 100 eV, G₀W₀'s gap is an unconverged 9.19 eV. Extrapolating the mesh, from 12 and 24 points, changes that by 0.00 eV. Extrapolating the basis, by runs with harder PAW files and cutoffs of up to 260 eV on a coarser mesh, and by a remainder that is fitted to higher cutoffs in small cells, changes it by +0.63 eV. The numerical error is about ±0.10 eV, mostly from the basis.", "Leaving out phonons usually makes so wide a gap wider than the real one, but G₀W₀ itself can fall short here, and the two errors then partly cancel: against measured gaps with the phonons' narrowing removed, G₀W₀ from r²SCAN was 0.3 eV too narrow in MgO and 0.9 in LiF."]}, "run_times": {"this_property": ["G₀W₀@r²SCAN quasiparticle energies with their ground state, 3 runs (28 atoms): from 33 s (12 k-points, 829 bands, 100 eV screening cutoff) to 69 s (2 k-points, 3,219 bands, 260 eV screening cutoff) on 16 vCPUs (Intel Xeon), summing to 2.5 min.", "G₀W₀@r²SCAN quasiparticle energies with their ground state, 3 runs (28 atoms, 2 k-points): from 37 s (829 bands, 100 eV screening cutoff) to 2.1 min (1,667 bands, 165 eV screening cutoff) on 4 vCPUs (Intel Xeon), summing to 3.6 min.", "r²SCAN single point with band energies (28 atoms, 36 k-points, bands at 7 k-points): 14 s on 4 vCPUs (Intel Xeon).", "Together these used 55 vCPU-minutes."]}}